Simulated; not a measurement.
{"formula": "K3PtHS2O6Cl2", "space_group": "Cmc2_1", "property": "spin–orbit splittings at the band edges", "method": {"name": "r²SCAN with spin–orbit coupling", "program": "dft", "known_error": "In our tests on 11 semiconductors with no atom heavier than tellurium, r²SCAN's split-off energies were typically 5% under the measured ones (in Carrier and Wei, arXiv:cond-mat/0403409), while its gaps are usually too narrow, and its spin splittings have had only one test against measurement (Sakano et al., arXiv:1205.3005)."}, "notes": ["The bands, and so the gap, were made self-consistent with spin–orbit coupling, with no atom moved.", "Coordinates of k are in the reciprocal axes of the conventional cell.", "The remaining notes are on the crystal's structure and ground state.", "In our tests on compounds of Rh, Ir, Pd, Pt or Au with oxygen or a halogen, the gap in r²SCAN was typically 30 to 50% narrower than HSE06's, which may itself be too wide.", "With spin–orbit coupling a gap in r²SCAN is usually too narrow, so it needn't be nearer the real one than the gap without."], "structure": {"cell": {"a": 15.078, "b": 10.445, "c": 7.046}, "sites": [["K", "4a", 0, 0.1244, 0], ["K", "8b", 0.2211, 0.3582, 0.1835], ["Pt", "4a", 0, 0.2472, 0.5341], ["H", "4a", 0, 0.4883, 0.7551], ["S", "8b", 0.1093, 0.3505, 0.6858], ["Cl", "8b", 0.1107, 0.1188, 0.3779], ["O", "8b", 0.0789, 0.4836, 0.7488], ["O", "8b", 0.131, 0.2746, 0.8572], ["O", "8b", 0.189, 0.3703, 0.5697]], "relaxed_in": "r²SCAN", "starting_structure": "a measured one from the Crystallography Open Database"}, "values": {"r²SCAN_gap_without_the_coupling_eV": 3.59, "r²SCAN_gap_with_the_coupling_eV": 3.42, "valence_top_at": "near k = (0.33, 0.17, 0)", "conduction_bottom_at": "zone-boundary point k = (1, 0, 0)", "valence_spin_splitting_meV": 14, "valence_spin_splitting_coefficient_α_eV_Å": "under 0.05", "conduction_spin_splitting_meV": 0, "conduction_spin_splitting_coefficient_α_eV_Å": 0.1}, "ground_state": {"method": "r²SCAN", "program": "dft", "energy_above_hull_meV_per_atom": 46, "magnetic_order": "none"}, "notes_on_the_results": {"notes": ["Without the coupling, neither edge is a threefold level that lies clear of the other bands, so no split-off energy is given.", "Spins at the valence edge: the band's two branches lie 14 meV apart. The edge lies 0.171 Å⁻¹ from Γ, where time reversal makes them meet, and 1.5 meV higher than the band there. Near Γ they have no splitting that is linear in k, or one with a coefficient under 0.05 eV Å. The fit gives about 0.046, which is too small to be resolved here.", "Spins at the conduction edge: the band's two branches lie within 1 meV of each other. Near the zone-boundary point k = (1, 0, 0) they part by 2αk, with a linear coefficient α of 0.10 eV Å along [1 0 0], under 0.05 along [0 1 0], and next to nothing at right angles to both. The spins keep mostly to one axis, along [0 1 0]. Their component along it makes up 91% of their squared length, with each direction of k weighted by its splitting squared. Rashba's pattern makes up 78% of the spins' squared length, with the same weights."]}, "run_times": {"this_property": ["r²SCAN+SOC single point with band energies (30 atoms, 24 k-points, with a search for the band edges over many further k-points): 2.5 min on 16 vCPUs (AMD EPYC)."]}}